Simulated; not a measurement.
{"formula": "La4Ni5Cu2", "space_group": "P2/m", "property": "electric field gradients and quadrupole couplings", "method": {"name": "r²SCAN", "program": "our DFT code", "known_error": "In our tests on 74 crystals, 83 quadrupole couplings of various elements lay typically 10% from the measured ones, and within 25% four times in five, though small ones can be far off."}, "notes": ["The gradients are for atoms at rest. Vzz is the tensor's principal value of largest size. A coupling is the size of eQVzz/h, for the isotope's tabulated quadrupole moment Q (Stone, IAEA, INDC(NDS)-0833, 2021). A site's number counts its element's sites in the structure's order."], "caution": "Some of these results are doubtful; see the notes after them.", "values": {"sites": {"La1": {"Vzz_1e21_V_per_m2": 6.37, "asymmetry": 0.77, "isotope": "139La", "quadrupole_coupling_size_MHz": 31.8, "highest_NQR_line_MHz": 6.37}, "La2": {"Vzz_1e21_V_per_m2": 5.3, "asymmetry": 0.81, "isotope": "139La", "quadrupole_coupling_size_MHz": 26.4, "highest_NQR_line_MHz": 5.26}, "Ni1": {"Vzz_1e21_V_per_m2": -9.6, "asymmetry": 0.24, "isotope": "61Ni", "quadrupole_coupling_size_MHz": 37.6, "highest_NQR_line_MHz": 19.0}, "Ni2": {"Vzz_1e21_V_per_m2": -8.3, "asymmetry": 0.29, "isotope": "61Ni", "quadrupole_coupling_size_MHz": 32.5, "highest_NQR_line_MHz": 16.5}, "Ni3": {"Vzz_1e21_V_per_m2": -10.4, "asymmetry": 0.24, "isotope": "61Ni", "quadrupole_coupling_size_MHz": 40.9, "highest_NQR_line_MHz": 20.7}, "Cu": {"Vzz_1e21_V_per_m2": 7.07, "asymmetry": 0.91, "Vzz_axis": "along b", "isotope": "63Cu", "quadrupole_coupling_size_MHz": 37.6, "highest_NQR_line_MHz": 21.3}}}, "structure": {"cell": {"a": 6.806, "b": 4.003, "c": 7.967, "beta": 90.17}, "sites": [["La", "2m", 0.2237, 0, 0.608], ["La", "2m", 0.2642, 0, 0.1032], ["Ni", "1b", 0, 0.5, 0], ["Ni", "2n", 0.0543, 0.5, 0.3033], ["Ni", "2n", 0.297, 0.5, 0.834], ["Cu", "2n", 0.4183, 0.5, 0.3555]], "relaxed_in": "r²SCAN", "starting_structure": "a calculated one from the Alexandria database"}, "ground_state": {"method": "r²SCAN", "program": "our DFT code", "energy_above_hull_meV_per_atom": 39, "magnetic_order": "none"}, "notes_on_the_results": {"notes": ["By Löwdin's projections, Cu's d orbitals hold 9.71 electrons, and dxy + dx²−y² − (dxz + dyz)/2 − dz² is 0.00, with z along the axis of Vzz. These counts move charge from anions to cations, so they compare only between sites with like neighbours, and to about 0.03 electron. A positive imbalance makes Vzz more positive, but uneven p orbitals, which aren't counted, often outweigh it.", "The gradient at Ni1, Ni2 and Ni3 is less sure than the known error says. In our repeats of gradients over 0.3 × 10²¹ V/m² that passed our other checks, our DFT code's and VASP's sizes differed by over a quarter at 17 of 48 sites of Ni and 12 of 44 of Ir, against 4% of all others.", "At La1, La2, Ni1, Ni2 and Ni3, a coarser mesh of k-points may change the gradient by up to a quarter, or by 0.04 × 10²¹ V/m² where it is small.", "Where the asymmetry is near 1, Vzz's sign and axis say little."]}, "run_times": {"this_property": ["Our DFT code, r²SCAN single point with electric field gradients, 2 runs (11 atoms): 28 s (400 k-points) and 39 s (840 k-points) on 16 vCPUs (AMD EPYC).", "Our DFT code, r²SCAN single point (11 atoms, 400 k-points): 33 s on 16 vCPUs (AMD EPYC).", "Together these used 27 vCPU-minutes."]}}